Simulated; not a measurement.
{"formula": "V3Fe2Ga2", "space_group": "R-3m", "property": "magnetic ground state among collinear orders", "method": {"name": "r²SCAN", "program": "dft", "known_error": "On metals of V to Ni other than oxides and halides in our tests, it told rightly whether a magnet has a net moment or is an antiferromagnet in 82 of 96, made strong magnets' net moments 14% too large on average, and gave moments to 13 of 22 that have no magnetic order. Its competing phases and elements may have used any of our builds. Put on one zero, their energies agreed within 0.13 meV per atom in nine of ten, but about one magnetic run in fifty ended in another state."}, "notes": ["The moments are spins alone, and a site's is that within a sphere whose radius is about 0.4 of its atom's shortest bond.", "A label such as V1 counts that element's sites, in the structure's order.", "r²SCAN puts the magnetic metals Cr, Fe and Co too low in energy beside many of their compounds, so one that has been made can seem unstable, most of all where that element is among its competing phases.", "Plain r²SCAN's moments in the antiferromagnetic metals that we tested were about right where the measured ones are large, but 1 to 2 μB too high where those are about 2 μB or less. Plain r²SCAN also gives moments, small or large, to many metals that have no magnetic order."], "caution": "Some of these results are doubtful; see the notes after them.", "values": {"magnetic_order": "antiferromagnetic", "kind_of_order_is_decided_in_this_method": true, "net_moment_μB_per_formula_unit": 0.0, "site_moments_μB": {"V1": [1.28, -1.28], "V2": [1.11, -1.11], "Fe": [1.98, -1.98]}, "list_of_orders": [{"order": "the ground state's order (spins opposed in all of the Fe–V2 pairs at 2.39 Å and all of the Fe–V1 pairs at 2.58 Å)", "energy_meV_per_magnetic_atom": -63}, {"order": "spins opposed in all of the Fe–V2 pairs at 2.39 Å (0.9 μB on only 2/3 of the V)", "energy_meV_per_magnetic_atom": -31}, {"order": "spins opposed in all of the Fe–V1 pairs at 2.58 Å (1.1 μB on only 1/3 of the V)", "energy_meV_per_magnetic_atom": 0}]}, "structure": {"cell": {"a": 4.186, "c": 17.832}, "sites": [["V", "3a", 0, 0, 0], ["V", "6c", 0, 0, 0.1485], ["Fe", "6c", 0, 0, 0.2825], ["Ga", "6c", 0, 0, 0.4235]], "relaxed_in": "r²SCAN", "starting_structure": "a calculated one from the Alexandria database"}, "ground_state": {"method": "r²SCAN", "program": "dft", "energy_above_hull_meV_per_atom": 66}, "notes_on_the_results": {"notes": ["By their coarse meshes of k-points, the list's energies can be several meV off.", "Spins are opposed in all of the Fe–V2 pairs at 2.39 Å and in all of the V2–V2 pairs at 2.50 Å.", "This is the lowest state found from 22 collinear starts. The list's distances and energies, per V or Fe atom, are from rougher runs with fewer k-points, on one structure close to the final one. With the two compared states relaxed and with the full k-points, this state lies 43 meV per V or Fe atom below the state without moments."]}}